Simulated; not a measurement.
{"formula": "RbTlCdCl6", "space_group": "P312", "property": "orbital make-up of the electronic states", "method": {"name": "r²SCAN+rVV10, with Löwdin's projections of the states", "program": "our DFT code", "known_error": "In our tests on 61 crystals, our DFT code and VASP agreed within 0.05 eV on a centre and 1 point on a share nine times in ten, but another choice of orbitals often changes a share by 10 to 60% of itself, and typically moves a centre by 0.1 eV, or by 0.3 for an early metal's d and 0.7 for a metal's p."}, "notes": ["Our DFT code projects the states on free atoms' orbitals, made orthogonal by Löwdin's method, and our own script averages over energy, so counts and shares are approximate.", "A shell's centre is the mean energy of the middle 80% of its filled states, over all its element's atoms, and its marks are the means around their 10% and 90% points. Its count includes its share of the bonds, so a formally empty shell has one too.", "In our tests against measurement (in arXiv:1505.05245 and arXiv:2007.11150), r²SCAN put the d states of Zn and Cd 1.6 to 3.2 eV too high.", "Energies are from the valence-band top, and states are counted down to −17 eV. A shell may have gaps between its marks, so its centre is a mean and needn't be a level. Weight in a distant band can pull a mark far out, and the centre too.", "The shares of the highest filled and the lowest empty state are means over any states that are degenerate with them. Those within 0.3 eV can differ, since a flatter band nearby can outweigh that state.", "The rest of the states lies in shells that aren't named, such as most elements' outer s, or in no orbital, as between the atoms. Most metals' empty p shells aren't projected on, so their neighbours' counts and shares take in part of that weight.", "These states are calculated without spin–orbit coupling, which would split Rb 4p and Tl 6p.", "The remaining notes are on the crystal's structure and ground state.", "The gap of a halide in r²SCAN+rVV10 is typically 25 to 35% too narrow, by our tests."], "structure": {"cell": {"a": 6.77, "c": 7.071}, "sites": [["Rb", "1a", 0, 0, 0], ["Tl", "1d", "1/3", "2/3", 0.5], ["Cd", "1f", "2/3", "1/3", 0.5], ["Cl", "6l", 0.0026, 0.3736, 0.2864]], "relaxed_in": "r²SCAN+rVV10", "starting_structure": "a calculated one from the Alexandria database"}, "values": {"filled_shells": {"Rb 4p": {"electrons_per_atom": 6.0, "centre_eV": -8.16, "lower_mark_eV": -8.2, "upper_mark_eV": -8.1}, "Tl 6s": {"electrons_per_atom": 1.0, "centre_eV": -5.47, "lower_mark_eV": -12.8, "upper_mark_eV": -4.8}, "Tl 6p": {"electrons_per_atom": 1.3, "centre_eV": null, "lower_mark_eV": null, "upper_mark_eV": -1.7}, "Cd 4d": {"electrons_per_atom": 10.0, "centre_eV": -6.16, "lower_mark_eV": -6.3, "upper_mark_eV": -5.6}, "Cl 3p": {"electrons_per_atom": 5.5, "centre_eV": -1.02, "lower_mark_eV": -2.9, "upper_mark_eV": -0.2}}, "shares_within_0.3_eV_of_the_valence_band_top_percent": {"Cl 3p": 96, "Cd 4d": 3, "the rest": 2}, "shares_within_0.3_eV_of_the_conduction_band_bottom_percent": {"Cl 3p": 47, "Tl 6s": 44, "the rest": 8}, "shares_of_the_highest_filled_state_percent": {"Cl 3p": 94, "Cd 4d": 5, "the rest": 1}, "shares_of_the_lowest_empty_state_percent": {"Cl 3p": 41, "Tl 6s": 41, "the rest": 18}}, "ground_state": {"method": "r²SCAN+rVV10", "program": "our DFT code", "energy_above_hull_meV_per_atom": 16, "magnetic_order": "none"}, "notes_on_the_results": {"notes": ["Part of Tl 6p lies far down, among the s bands, which pull its lower mark down to −13.6 eV, and can pull its centre too, which comes out at −6.64 eV, so neither is given as a value.", "The highest energy at which Rb 4p holds most of the states is −8.10 eV, and the next band begins 1.80 eV above that."]}, "run_times": {"this_property": ["Our DFT code, r²SCAN+rVV10 single point with density of states (9 atoms, 100 k-points, 800-point k-mesh for the density of states): 19 s on 16 vCPUs (Intel Xeon)."]}}